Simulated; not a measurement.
{"material": "NiAs on BP(001)", "family": "semiconductors under one contact", "design": {"semiconductor": "BP", "face": "(001)", "contact": "NiAs"}, "name": "NiAs on BP(001)", "semiconductor": "BP", "semiconductor_face": "(001)", "contact": "NiAs", "contact_structure": "NiAs type", "contact_space_group": "P6_3/mmc", "spin": "none, so any magnetic order is left out", "terminating_element": null, "segregated_element": null, "method": "Periodic cells of alternating semiconductor and contact, each with two interfaces and its own orientation of the contact, which takes the strain. The learned potential PET-MAD chose each cell's endings and arrangement. Our DFT code then relaxed all but the semiconductor's middle in r²SCAN (PAW, 480 eV). A barrier joins r²SCAN's Fermi level to the bulk's HSE06 band edges through the electrostatic potential in that middle, with spin–orbit coupling in the valence edge. It and the interface energy are means of the cell's two interfaces. The interface energy is against the bulk semiconductor and the strained contact, whose strain energy is the learned potential's, at the chemical potentials given, which are in the middle of any range that is left free, and against the pure element for any added atoms. That with no reservoir has each cell at the potentials that favour it least, of those that the two crystals allow. A relaxation has settled once its forces are under 0.12 eV/Å and the next step promises under 0.03 eV, or once they are under 0.35 eV/Å and two steps have gained under 0.03 eV.", "check_against_measurements": {"summary": "The calculated electron barriers were compared with 84 published values, for cleanly laid metals and a few silicides on 16 semiconductors, and their difference between two semiconductors under one contact was 0.42 eV off (root mean square), or 0.38 eV without two partly finished cases. Diamond, SiC, GaN and ZnO were then set aside, as their barriers had been 0.6 to 1.2 eV off in separate checks of changing the contact, and on the other eleven it was 0.30 eV off, against 0.58 eV for predicting none, with barriers that were 0.16 eV too low on average, and nearly 0.4 eV on ZnS, ZnTe and CdTe. The difference between two contacts on one III–V crystal was worse than predicting none, and so was that between two nitrides or other such compounds on Si or Ge. On Ge, counting a later comparison, six of the seven contacts that were calculated under 0.35 eV measure 0.49 to 0.60. The ordered alloys, InAs, GaSb, AlSb, AlP, BP, BAs, BeTe, CdSe, the polar faces of CdS, compound contacts on any of these but Si and Ge, hole barriers, interface energies and the effect of changing the face are unchecked.", "properties": {"electron barrier": {"bar": "missed, with an error in a change of 0.42 eV, against a bar of 0.40 and 1.50 for predicting no change, once two partly finished cases are counted", "least_change_taken_as_resolved": "0.45 eV"}}, "failed": {"a barrier's change between two contacts on one III–V crystal": "an error in a change of 0.22 eV, against a bar of 0.40 and 0.17 for predicting no change", "a barrier's change between two nitrides or other such compounds on Si or Ge": "an error in a change of 0.36 eV, against a bar of 0.40 and 0.26 for predicting no change"}}, "notes": ["arsenic's chemical potential is against its layers as r²SCAN relaxed them, which lie much further apart than in grey arsenic", "every interface is clean and at 0 K; the search lets the outer 3 to 4 Å of each crystal mix, which for a reactive metal can take up most or all of the contact, as that may be only 11 Å thick", "the search is short and can miss the lowest arrangement, and the barriers have no image lowering or band bending", "the k-mesh is shifted to leave out the zone's centre, so states at a band's very edge aren't sampled; a negative barrier means that the Fermi level lies in the band, and its size is rough", "VASP supplied the band edges' small steps from the k-mesh to the true extrema, and the spin–orbit shift"], "caution": "Some of these results are doubtful; see the notes after them.", "electron_barrier_eV": 1.37, "hole_barrier_eV": 0.57, "hse06_band_gap_eV": 1.95, "interface_energy_J_per_m2": 0.83, "interface_energy_with_no_reservoir_J_per_m2": 1.41, "values_are": "means over the cells", "cells_without_a_result": 0, "barrier_standard_error_eV": 0.1, "barrier_standard_error_is": "from the 0.14 eV by which such a contact's cells usually scatter", "chemical_potentials_against_the_elements_eV": {"B": -0.48, "P": -0.48, "Ni": -0.29, "As": -0.29}, "cells": [{"contact_face": "(0001)", "contact_strains_percent": [6.8, 2.7], "area_angstrom2": 61.6, "formula": "As30B54Ni37P60", "electron_barrier_eV": 1.4, "hole_barrier_eV": 0.55, "interface_energy_J_per_m2": 0.7, "k_mesh": [4, 4, 1], "largest_force_eV_per_angstrom": 0.093, "relaxation_settled": true, "thickest_mixed_layer_angstrom": 0.0, "contact_atoms": 67, "contact_atoms_over_3.6_angstrom_from_the_semiconductors": 45, "structure_from_the_learned_potential": {"lattice_angstrom": [[-6.409, 0.0, 0.0], [-3.205, -9.614, 0.0], [2.425, 4.155, 37.959]], "species": ["Ni", "Ni", "Ni", "Ni", "Ni", "As", "As", "As", "As", "As", "Ni", "Ni", "Ni", "Ni", "Ni", "Ni", "P", "P", "P", "P", "P", "P", "B", "B", "B", "B", "B", "B", "P", "P", "P", "P", "P", "P", "B", "B", "B", "B", "B", "B", "P", "P", "P", "P", "P", "P", "B", "B", "B", "B", "B", "B", "P", "P", "P", "P", "P", "P", "B", "B", "B", "B", "B", "B", "P", "P", "P", "P", "P", "P", "B", "B", "B", "B", "B", "B", "P", "P", "P", "P", "P", "P", "B", "B", "B", "B", "B", "B", "P", "P", "P", "P", "P", "P", "B", "B", "B", "B", "B", "B", "P", "P", "P", "P", "P", "P", "B", "B", "B", "B", "B", "B", "P", "P", "P", "P", "P", "P", "B", "B", "B", "B", "B", "B", "P", "P", "P", "P", "P", "P", "Ni", "Ni", "Ni", "Ni", "Ni", "Ni", "As", "As", "As", "As", "As", "Ni", "Ni", "Ni", "Ni", "Ni", "As", "As", "As", "As", "As", "Ni", "Ni", "Ni", "Ni", "Ni", "As", "As", "As", "As", "As", "Ni", "Ni", "Ni", "Ni", "Ni", "As", "As", "As", "As", "As", "Ni", "Ni", "Ni", "Ni", "Ni", "As", "As", "As", "As", "As"], "cartesian_positions_angstrom": [[-7.554, -7.993, -14.21], [-4.203, -2.319, -14.104], [-7.415, -4.014, -14.09], [-4.32, -6.114, -13.996], [-1.12, -0.242, -13.996], [-6.388, -2.144, -12.99], [-3.19, -7.989, -12.993], [-3.191, -4.189, -12.98], [-6.505, -6.194, -12.972], [-3.299, -0.185, -12.965], [-7.654, -8.006, -11.734], [-5.071, -8.009, -11.709], [-4.488, -1.775, -11.7], [-7.704, -4.633, -11.696], [-1.821, -1.632, -11.685], [-5.015, -4.79, -11.682], [-4.772, -0.053, -10.27], [-7.977, -6.351, -10.267], [-1.616, -0.005, -10.229], [-4.82, -6.404, -10.224], [-4.825, -3.25, -10.163], [-1.622, -3.161, -10.159], [-6.389, -0.008, -9.132], [-3.184, -6.4, -9.128], [-3.208, -0.01, -9.074], [-6.412, -6.396, -9.072], [-6.421, -3.181, -9.038], [-3.218, -3.225, -9.035], [-3.189, -8.013, -7.987], [-6.41, -8.011, -7.949], [-6.404, -1.579, -7.934], [-3.2, -4.828, -7.933], [-3.209, -1.603, -7.924], [-6.414, -4.803, -7.925], [-4.796, -8.01, -6.827], [-8.011, -8.011, -6.815], [-1.6, -1.596, -6.798], [-4.805, -4.812, -6.799], [-4.808, -1.593, -6.791], [-1.602, -4.815, -6.792], [-1.601, -3.205, -5.669], [-4.803, -9.605, -5.674], [-4.806, -3.205, -5.668], [-8.012, -9.606, -5.668], [-8.012, -6.416, -5.668], [-4.804, -6.416, -5.673], [-6.407, -6.414, -4.534], [-6.408, -3.206, -4.533], [-3.204, -6.411, -4.532], [-3.203, -3.203, -4.533], [-6.407, -9.609, -4.535], [-3.204, -9.611, -4.533], [-6.409, -4.807, -3.399], [-6.409, -1.602, -3.399], [-3.205, -4.807, -3.399], [-3.205, -1.602, -3.399], [-6.409, -8.012, -3.399], [-3.205, -8.012, -3.399], [-4.807, -8.012, -2.266], [-4.807, -4.807, -2.266], [-8.012, -8.012, -2.266], [-1.602, -4.807, -2.266], [-1.602, -1.602, -2.266], [-4.807, -1.602, -2.266], [-4.807, -6.409, -1.133], [-4.807, -3.205, -1.133], [-8.012, -6.409, -1.133], [-1.602, -3.205, -1.133], [-1.602, 0.0, -1.133], [-4.807, 0.0, -1.133], [0.0, 0.0, 0.0], [-3.205, -6.409, 0.0], [-3.205, 0.0, 0.0], [-6.409, -6.409, 0.0], [-6.409, -3.205, 0.0], [-3.205, -3.205, 0.0], [-3.205, -8.012, 1.133], [-3.205, -4.807, 1.133], [-6.409, -8.012, 1.133], [-6.409, -4.807, 1.133], [-6.409, -1.602, 1.133], [-3.205, -1.602, 1.133], [-4.807, -1.602, 2.266], [-8.012, -8.012, 2.266], [-1.602, -1.602, 2.266], [-4.807, -8.012, 2.266], [-4.807, -4.807, 2.266], [-1.602, -4.807, 2.266], [-8.012, -9.614, 3.399], [-8.012, -6.409, 3.399], [-4.807, -9.614, 3.399], [-4.807, -6.409, 3.399], [-4.807, -3.205, 3.399], [-1.602, -3.205, 3.399], [-3.206, -3.2, 4.536], [-3.206, -0.001, 4.538], [-6.408, -3.207, 4.532], [0.001, -0.0, 4.53], [-3.204, -6.406, 4.533], [-6.41, -6.414, 4.536], [-3.207, -1.6, 5.681], [-6.412, -8.016, 5.678], [-6.406, -1.604, 5.663], [-3.202, -8.011, 5.663], [-3.206, -4.801, 5.67], [-6.412, -4.812, 5.668], [-4.798, -8.012, 6.797], [-1.591, -1.604, 6.8], [-8.013, -4.808, 6.804], [-4.811, -4.806, 6.803], [-8.021, -8.016, 6.813], [-4.818, -1.602, 6.816], [-1.577, -0.001, 7.927], [-4.803, -6.412, 7.933], [-1.592, -3.204, 7.94], [-8.025, -6.41, 7.944], [-4.825, -3.209, 7.951], [-4.827, -0.001, 7.965], [-6.38, -9.614, 9.029], [-3.204, -3.216, 9.048], [-6.409, -6.397, 9.05], [-3.216, -6.423, 9.098], [-6.42, -3.197, 9.121], [-3.229, -9.614, 9.143], [-3.19, -1.607, 10.14], [-6.395, -8.007, 10.14], [-3.213, -4.804, 10.198], [-6.419, -4.824, 10.23], [-3.24, -8.002, 10.305], [-6.44, -1.608, 10.316], [-7.872, -8.234, 11.678], [-4.655, -1.349, 11.683], [-4.78, -4.6, 11.704], [-8.05, -5.097, 11.708], [-4.987, -7.799, 11.777], [-1.787, -1.783, 11.782], [-6.163, -9.591, 12.856], [-2.973, -3.705, 13.035], [-6.198, -5.859, 13.055], [-3.055, -7.598, 13.223], [-6.259, -1.96, 13.228], [-8.279, -9.585, 14.045], [-5.18, -3.901, 14.14], [-1.996, -5.655, 14.159], [-5.236, -7.779, 14.221], [-2.024, -1.783, 14.221], [-7.307, -7.704, 15.448], [-4.096, -5.714, 15.434], [-7.298, -3.866, 15.436], [-4.103, -1.886, 15.434], [-4.082, -9.592, 15.42], [-8.362, -9.608, 16.571], [-5.117, -7.616, 16.618], [-1.924, -5.801, 16.602], [-5.134, -3.795, 16.592], [-1.912, -1.961, 16.615], [-2.978, -7.678, 17.835], [-6.185, -5.739, 17.814], [-2.977, -3.849, 17.788], [-6.184, -1.899, 17.839], [-6.186, -9.603, 17.762], [-8.328, -9.582, 19.009], [-5.13, -7.711, 19.019], [-1.935, -5.733, 19.018], [-5.118, -3.836, 18.996], [-1.936, -1.909, 19.02], [-7.29, -7.681, 20.216], [-4.084, -5.762, 20.221], [-7.295, -3.831, 20.238], [-4.082, -1.9, 20.207], [-4.088, -9.607, 20.23], [-8.354, -9.619, 21.432], [-5.146, -7.668, 21.429], [-1.92, -5.774, 21.445], [-5.142, -3.819, 21.377], [-1.924, -1.903, 21.446], [-2.939, -7.682, 22.562], [-6.199, -5.77, 22.648], [-2.953, -3.836, 22.524], [-6.2, -1.892, 22.65], [-6.148, -9.598, 22.573]]}, "structure_relaxed_in_r2scan": {"lattice_angstrom": [[-6.409, 0.0, 0.0], [-3.205, -9.614, 0.0], [2.434, 4.218, 37.951]], "species": ["Ni", "Ni", "Ni", "Ni", "Ni", "As", "As", "As", "As", "As", "Ni", "Ni", "Ni", "Ni", "Ni", "Ni", "P", "P", "P", "P", "P", "P", "B", "B", "B", "B", "B", "B", "P", "P", "P", "P", "P", "P", "B", "B", "B", "B", "B", "B", "P", "P", "P", "P", "P", "P", "B", "B", "B", "B", "B", "B", "P", "P", "P", "P", "P", "P", "B", "B", "B", "B", "B", "B", "P", "P", "P", "P", "P", "P", "B", "B", "B", "B", "B", "B", "P", "P", "P", "P", "P", "P", "B", "B", "B", "B", "B", "B", "P", "P", "P", "P", "P", "P", "B", "B", "B", "B", "B", "B", "P", "P", "P", "P", "P", "P", "B", "B", "B", "B", "B", "B", "P", "P", "P", "P", "P", "P", "B", "B", "B", "B", "B", "B", "P", "P", "P", "P", "P", "P", "Ni", "Ni", "Ni", "Ni", "Ni", "Ni", "As", "As", "As", "As", "As", "Ni", "Ni", "Ni", "Ni", "Ni", "As", "As", "As", "As", "As", "Ni", "Ni", "Ni", "Ni", "Ni", "As", "As", "As", "As", "As", "Ni", "Ni", "Ni", "Ni", "Ni", "As", "As", "As", "As", "As", "Ni", "Ni", "Ni", "Ni", "Ni", "As", "As", "As", "As", "As"], "cartesian_positions_angstrom": [[-7.582, -7.991, -14.196], [-4.246, -2.202, -14.112], [-7.465, -4.099, -14.1], [-4.347, -6.063, -13.997], [-1.154, -0.267, -14.004], [-6.423, -2.207, -13.017], [-3.229, -7.984, -12.996], [-3.223, -4.123, -13.008], [-6.505, -6.208, -12.938], [-3.304, -0.177, -12.93], [-7.69, -8.004, -11.726], [-5.113, -8.002, -11.671], [-4.535, -1.752, -11.694], [-7.748, -4.665, -11.694], [-1.791, -1.582, -11.671], [-4.975, -4.832, -11.664], [-4.765, -0.048, -10.257], [-7.97, -6.358, -10.25], [-1.602, 0.012, -10.197], [-4.809, -6.417, -10.187], [-4.817, -3.26, -10.168], [-1.616, -3.153, -10.17], [-6.382, -0.003, -9.123], [-3.178, -6.405, -9.119], [-3.203, -0.004, -9.076], [-6.409, -6.402, -9.07], [-6.417, -3.193, -9.061], [-3.212, -3.218, -9.058], [-3.181, -8.011, -7.975], [-6.41, -8.011, -7.945], [-6.4, -1.587, -7.945], [-3.196, -4.821, -7.94], [-3.207, -1.604, -7.935], [-6.412, -4.803, -7.931], [-4.795, -8.012, -6.828], [-8.008, -8.013, -6.809], [-1.598, -1.598, -6.808], [-4.804, -4.809, -6.805], [-4.806, -1.596, -6.8], [-1.601, -4.812, -6.797], [-1.6, -3.202, -5.672], [-4.802, -9.609, -5.677], [-4.804, -3.204, -5.672], [-8.01, -9.61, -5.669], [-8.01, -6.414, -5.67], [-4.803, -6.415, -5.678], [-6.406, -6.412, -4.536], [-6.407, -3.206, -4.535], [-3.204, -6.41, -4.536], [-3.203, -3.203, -4.535], [-6.406, -9.611, -4.536], [-3.204, -9.613, -4.535], [-6.409, -4.807, -3.399], [-6.409, -1.602, -3.399], [-3.205, -4.807, -3.399], [-3.205, -1.602, -3.399], [-6.409, -8.012, -3.399], [-3.205, -8.012, -3.399], [-4.807, -8.012, -2.266], [-4.807, -4.807, -2.266], [-8.012, -8.012, -2.266], [-1.602, -4.807, -2.266], [-1.602, -1.602, -2.266], [-4.807, -1.602, -2.266], [-4.807, -6.409, -1.133], [-4.807, -3.205, -1.133], [-8.012, -6.409, -1.133], [-1.602, -3.205, -1.133], [-1.602, 0.0, -1.133], [-4.807, 0.0, -1.133], [0.0, 0.0, 0.0], [-3.205, -6.409, 0.0], [-3.205, 0.0, 0.0], [-6.409, -6.409, 0.0], [-6.409, -3.205, 0.0], [-3.205, -3.205, 0.0], [-3.205, -8.012, 1.133], [-3.205, -4.807, 1.133], [-6.409, -8.012, 1.133], [-6.409, -4.807, 1.133], [-6.409, -1.602, 1.133], [-3.205, -1.602, 1.133], [-4.807, -1.602, 2.266], [-8.012, -8.012, 2.266], [-1.602, -1.602, 2.266], [-4.807, -8.012, 2.266], [-4.807, -4.807, 2.266], [-1.602, -4.807, 2.266], [-8.012, -9.614, 3.399], [-8.012, -6.409, 3.399], [-4.807, -9.614, 3.399], [-4.807, -6.409, 3.399], [-4.807, -3.205, 3.399], [-1.602, -3.205, 3.399], [-3.208, -3.203, 4.539], [-3.208, -0.0, 4.541], [-6.409, -3.207, 4.537], [0.001, 0.0, 4.537], [-3.204, -6.407, 4.537], [-6.412, -6.412, 4.539], [-3.213, -1.602, 5.676], [-6.417, -8.013, 5.677], [-6.41, -1.605, 5.668], [-3.206, -8.009, 5.669], [-3.21, -4.804, 5.674], [-6.415, -4.811, 5.673], [-4.806, -8.01, 6.798], [-1.602, -1.605, 6.797], [-8.018, -4.807, 6.812], [-4.815, -4.809, 6.813], [-8.024, -8.011, 6.823], [-4.82, -1.604, 6.823], [-1.595, -0.001, 7.918], [-4.81, -6.415, 7.94], [-1.606, -3.2, 7.938], [-8.03, -6.404, 7.959], [-4.824, -3.211, 7.958], [-4.829, -0.0, 7.966], [-6.386, -9.613, 9.048], [-3.204, -3.224, 9.077], [-6.411, -6.394, 9.078], [-3.232, -6.422, 9.114], [-6.437, -3.192, 9.109], [-3.248, -9.615, 9.119], [-3.191, -1.607, 10.15], [-6.397, -8.009, 10.157], [-3.215, -4.815, 10.225], [-6.421, -4.8, 10.216], [-3.248, -8.016, 10.266], [-6.452, -1.601, 10.269], [-7.945, -8.322, 11.629], [-4.729, -1.333, 11.63], [-4.834, -4.442, 11.686], [-8.011, -5.139, 11.689], [-4.933, -7.86, 11.766], [-1.74, -1.74, 11.768], [-6.148, -9.602, 12.896], [-2.951, -3.735, 13.004], [-6.149, -5.865, 13.027], [-3.026, -7.587, 13.21], [-6.244, -1.99, 13.223], [-8.306, -9.608, 14.001], [-5.194, -3.912, 14.136], [-1.965, -5.686, 14.141], [-5.171, -7.725, 14.212], [-1.979, -1.892, 14.213], [-7.288, -7.673, 15.413], [-4.088, -5.711, 15.409], [-7.294, -3.864, 15.427], [-4.084, -1.902, 15.402], [-4.043, -9.602, 15.366], [-8.33, -9.592, 16.53], [-5.113, -7.587, 16.606], [-1.928, -5.76, 16.602], [-5.123, -3.761, 16.575], [-1.902, -1.904, 16.613], [-2.96, -7.672, 17.805], [-6.175, -5.724, 17.796], [-2.972, -3.822, 17.802], [-6.169, -1.878, 17.805], [-6.169, -9.583, 17.775], [-8.328, -9.608, 18.986], [-5.132, -7.682, 19.009], [-1.923, -5.755, 19.028], [-5.142, -3.831, 18.982], [-1.95, -1.897, 19.028], [-7.273, -7.692, 20.199], [-4.073, -5.778, 20.212], [-7.282, -3.843, 20.229], [-4.082, -1.911, 20.2], [-4.077, -9.624, 20.213], [-8.322, -9.63, 21.422], [-5.112, -7.735, 21.428], [-1.889, -5.774, 21.455], [-5.104, -3.883, 21.38], [-1.899, -1.94, 21.465], [-2.939, -7.649, 22.574], [-6.188, -5.748, 22.623], [-2.955, -3.824, 22.556], [-6.196, -1.863, 22.64], [-6.152, -9.601, 22.58]]}}, {"contact_face": "(10-11)", "contact_strains_percent": [3.8, -7.0], "area_angstrom2": 61.6, "formula": "As30B60Ni34P66", "electron_barrier_eV": 1.35, "hole_barrier_eV": 0.6, "interface_energy_J_per_m2": 0.95, "k_mesh": [4, 4, 1], "largest_force_eV_per_angstrom": 0.071, "relaxation_settled": true, "thickest_mixed_layer_angstrom": 0.0, "contact_atoms": 64, "contact_atoms_over_3.6_angstrom_from_the_semiconductors": 40, "structure_from_the_learned_potential": {"lattice_angstrom": [[-6.409, 0.0, 0.0], [-3.205, -9.614, 0.0], [3.102, 2.561, 39.076]], "species": ["Ni", "Ni", "Ni", "As", "Ni", "As", "Ni", "As", "Ni", "As", "As", "Ni", "Ni", "As", "Ni", "Ni", "P", "P", "P", "P", "P", "P", "B", "B", "B", "B", "B", "B", "P", "P", "P", "P", "P", "P", "B", "B", "B", "B", "B", "B", "P", "P", "P", "P", "P", "P", "B", "B", "B", "B", "B", "B", "P", "P", "P", "P", "P", "P", "B", "B", "B", "B", "B", "B", "P", "P", "P", "P", "P", "P", "B", "B", "B", "B", "B", "B", "P", "P", "P", "P", "P", "P", "B", "B", "B", "B", "B", "B", "P", "P", "P", "P", "P", "P", "B", "B", "B", "B", "B", "B", "P", "P", "P", "P", "P", "P", "B", "B", "B", "B", "B", "B", "P", "P", "P", "P", "P", "P", "B", "B", "B", "B", "B", "B", "P", "P", "P", "P", "P", "P", "B", "B", "B", "B", "B", "B", "P", "P", "P", "P", "P", "P", "Ni", "Ni", "Ni", "Ni", "Ni", "As", "Ni", "As", "As", "As", "As", "As", "Ni", "Ni", "Ni", "As", "As", "As", "Ni", "Ni", "Ni", "As", "As", "As", "Ni", "Ni", "Ni", "As", "As", "As", "Ni", "Ni", "Ni", "As", "As", "As", "Ni", "Ni", "Ni", "As", "As", "As", "Ni", "Ni", "Ni", "As", "As", "As"], "cartesian_positions_angstrom": [[-4.649, -3.121, -14.691], [-3.363, -6.553, -14.583], [-5.536, -0.318, -14.486], [-6.666, -9.289, -13.346], [-5.784, -7.1, -13.51], [-7.864, -6.1, -13.195], [-6.162, -4.523, -13.29], [-2.75, -2.706, -13.194], [-1.411, -0.747, -13.365], [-6.068, -2.223, -13.004], [-3.46, -8.258, -12.998], [-4.362, -1.375, -11.747], [-7.818, -8.062, -11.732], [-4.503, -4.856, -11.693], [-2.026, -4.435, -11.728], [-5.198, -8.502, -11.578], [-8.065, -6.318, -10.326], [-4.858, -6.677, -10.286], [-4.731, -3.004, -10.23], [-7.986, -9.563, -10.159], [-1.603, -2.858, -10.157], [-1.596, -0.444, -10.122], [-6.445, -6.391, -9.16], [-3.238, -6.455, -9.148], [-6.372, -3.122, -9.104], [-6.396, -0.068, -9.051], [-3.196, -0.06, -9.007], [-3.187, -3.128, -9.026], [-6.401, -4.785, -8.019], [-3.217, -4.814, -8.003], [-3.217, -8.027, -7.971], [-6.405, -8.0, -7.97], [-6.365, -1.608, -7.869], [-3.23, -1.602, -7.832], [-1.601, -4.809, -6.859], [-4.811, -4.799, -6.842], [-8.014, -8.021, -6.829], [-4.808, -8.0, -6.818], [-1.59, -1.601, -6.768], [-4.806, -1.606, -6.718], [-1.6, -3.222, -5.674], [-4.805, -9.599, -5.662], [-4.809, -3.226, -5.652], [-8.012, -9.598, -5.648], [-8.009, -6.407, -5.7], [-4.807, -6.399, -5.69], [-6.41, -6.407, -4.548], [-6.412, -3.216, -4.528], [-3.202, -6.405, -4.55], [-3.201, -3.214, -4.531], [-6.407, -9.607, -4.526], [-3.206, -9.604, -4.524], [-6.409, -4.807, -3.399], [-6.409, -1.602, -3.399], [-3.205, -4.807, -3.399], [-3.205, -1.602, -3.399], [-6.409, -8.012, -3.399], [-3.205, -8.012, -3.399], [-4.807, -8.012, -2.266], [-4.807, -4.807, -2.266], [-8.012, -8.012, -2.266], [-1.602, -4.807, -2.266], [-1.602, -1.602, -2.266], [-4.807, -1.602, -2.266], [-4.807, -6.409, -1.133], [-4.807, -3.205, -1.133], [-8.012, -6.409, -1.133], [-1.602, -3.205, -1.133], [-1.602, 0.0, -1.133], [-4.807, 0.0, -1.133], [0.0, 0.0, 0.0], [-3.205, -6.409, 0.0], [-3.205, 0.0, 0.0], [-6.409, -6.409, 0.0], [-6.409, -3.205, 0.0], [-3.205, -3.205, 0.0], [-3.205, -8.012, 1.133], [-3.205, -4.807, 1.133], [-6.409, -8.012, 1.133], [-6.409, -4.807, 1.133], [-6.409, -1.602, 1.133], [-3.205, -1.602, 1.133], [-4.807, -1.602, 2.266], [-8.012, -8.012, 2.266], [-1.602, -1.602, 2.266], [-4.807, -8.012, 2.266], [-4.807, -4.807, 2.266], [-1.602, -4.807, 2.266], [-8.012, -9.614, 3.399], [-8.012, -6.409, 3.399], [-4.807, -9.614, 3.399], [-4.807, -6.409, 3.399], [-4.807, -3.205, 3.399], [-1.602, -3.205, 3.399], [-3.205, -3.202, 4.536], [-3.205, -0.001, 4.533], [-6.409, -3.207, 4.536], [-0.0, -0.0, 4.531], [-3.204, -6.407, 4.536], [-6.409, -6.413, 4.536], [-3.206, -1.599, 5.672], [-6.412, -8.018, 5.672], [-6.41, -1.6, 5.667], [-3.206, -8.014, 5.667], [-3.206, -4.803, 5.673], [-6.41, -4.813, 5.673], [-4.811, -1.596, 6.804], [-1.604, -4.807, 6.81], [-8.017, -8.019, 6.805], [-4.808, -4.808, 6.809], [-4.805, -8.019, 6.802], [-1.6, -1.597, 6.803], [-4.816, -3.194, 7.936], [-1.595, -3.195, 7.938], [-8.022, -6.42, 7.937], [-4.801, -6.422, 7.936], [-1.598, -0.002, 7.951], [-4.816, -0.001, 7.955], [-6.412, -6.402, 9.043], [-3.208, -3.213, 9.043], [-3.204, -0.002, 9.076], [-6.407, -3.172, 9.094], [-3.207, -6.444, 9.094], [-0.007, -0.002, 9.11], [-6.414, -7.984, 10.186], [-6.404, -4.801, 10.168], [-3.211, -4.816, 10.167], [-3.201, -1.633, 10.187], [-3.22, -8.048, 10.289], [-6.408, -1.57, 10.291], [-8.012, -4.804, 11.27], [-4.806, -4.807, 11.297], [-7.974, -8.03, 11.376], [-4.871, -8.006, 11.399], [-1.648, -1.607, 11.392], [-4.753, -1.598, 11.388], [-8.004, -6.384, 12.41], [-1.603, -3.255, 12.471], [-4.76, -3.237, 12.459], [-5.273, -9.615, 12.499], [-4.859, -6.361, 12.504], [-4.359, -0.006, 12.522], [-3.108, -6.096, 13.915], [-6.363, -3.522, 13.931], [-3.191, -3.58, 13.969], [-6.544, -6.004, 13.958], [-4.955, -9.613, 14.682], [-3.214, -8.159, 14.804], [-4.614, -0.007, 14.82], [-6.323, -1.578, 15.004], [-4.786, -4.97, 15.114], [-3.124, -1.71, 15.313], [-7.96, -4.601, 15.319], [-6.444, -7.777, 15.374], [-4.414, -7.031, 16.445], [-5.877, -3.514, 16.559], [-0.261, -0.098, 16.742], [-3.819, -3.067, 17.638], [-7.707, -9.458, 17.455], [-2.572, -6.337, 17.679], [-1.652, -4.218, 17.695], [-2.537, -1.14, 17.704], [-6.788, -7.363, 17.761], [-6.829, -2.112, 18.134], [-4.771, -8.578, 18.221], [-5.729, -5.327, 18.098], [-3.594, -4.781, 19.26], [-4.676, -1.5, 19.254], [-8.866, -8.17, 19.193], [-1.435, -4.238, 20.171], [-2.458, -1.024, 20.15], [-6.826, -7.492, 20.255], [-5.694, -5.42, 20.544], [-6.768, -2.221, 20.643], [-4.656, -8.536, 20.558], [-4.678, -3.331, 20.889], [-5.736, -0.152, 20.918], [-3.506, -6.527, 20.803], [-7.815, -5.986, 21.804], [-2.625, -2.635, 21.808], [-6.748, -9.33, 21.857], [-5.64, -5.484, 22.983], [-6.821, -2.181, 23.053], [-4.473, -8.518, 22.884], [-3.452, -6.426, 23.366], [-4.366, -3.552, 23.466], [-5.648, -0.126, 23.4], [-2.22, -4.408, 23.336], [-3.625, -1.354, 23.578], [-7.682, -7.713, 23.393]]}, "structure_relaxed_in_r2scan": {"lattice_angstrom": [[-6.409, 0.0, 0.0], [-3.205, -9.614, 0.0], [3.276, 2.593, 39.113]], "species": ["Ni", "Ni", "Ni", "As", "Ni", "As", "Ni", "As", "Ni", "As", "As", "Ni", "Ni", "As", "Ni", "Ni", "P", "P", "P", "P", "P", "P", "B", "B", "B", "B", "B", "B", "P", "P", "P", "P", "P", "P", "B", "B", "B", "B", "B", "B", "P", "P", "P", "P", "P", "P", "B", "B", "B", "B", "B", "B", "P", "P", "P", "P", "P", "P", "B", "B", "B", "B", "B", "B", "P", "P", "P", "P", "P", "P", "B", "B", "B", "B", "B", "B", "P", "P", "P", "P", "P", "P", "B", "B", "B", "B", "B", "B", "P", "P", "P", "P", "P", "P", "B", "B", "B", "B", "B", "B", "P", "P", "P", "P", "P", "P", "B", "B", "B", "B", "B", "B", "P", "P", "P", "P", "P", "P", "B", "B", "B", "B", "B", "B", "P", "P", "P", "P", "P", "P", "B", "B", "B", "B", "B", "B", "P", "P", "P", "P", "P", "P", "Ni", "Ni", "Ni", "Ni", "Ni", "As", "Ni", "As", "As", "As", "As", "As", "Ni", "Ni", "Ni", "As", "As", "As", "Ni", "Ni", "Ni", "As", "As", "As", "Ni", "Ni", "Ni", "As", "As", "As", "Ni", "Ni", "Ni", "As", "As", "As", "Ni", "Ni", "Ni", "As", "As", "As", "Ni", "Ni", "Ni", "As", "As", "As"], "cartesian_positions_angstrom": [[-4.718, -3.186, -14.646], [-3.526, -6.61, -14.552], [-5.647, -0.309, -14.483], [-6.699, -9.236, -13.393], [-5.881, -7.026, -13.387], [-7.961, -6.058, -13.274], [-6.233, -4.467, -13.214], [-2.771, -2.747, -13.212], [-1.479, -0.748, -13.244], [-6.054, -2.181, -12.966], [-3.455, -8.266, -12.936], [-4.277, -1.342, -11.766], [-7.814, -8.052, -11.732], [-4.515, -4.838, -11.697], [-2.057, -4.46, -11.719], [-5.206, -8.463, -11.548], [-8.082, -6.32, -10.307], [-4.867, -6.648, -10.267], [-4.713, -2.984, -10.224], [-7.971, -9.572, -10.152], [-1.592, -2.89, -10.146], [-1.59, -0.445, -10.14], [-6.463, -6.39, -9.157], [-3.246, -6.457, -9.142], [-6.36, -3.126, -9.102], [-6.392, -0.071, -9.067], [-3.186, -0.058, -9.017], [-3.179, -3.135, -9.024], [-6.395, -4.786, -8.012], [-3.219, -4.814, -7.998], [-3.214, -8.034, -7.972], [-6.407, -8.005, -7.973], [-6.36, -1.607, -7.874], [-3.222, -1.603, -7.838], [-1.6, -4.803, -6.858], [-4.808, -4.803, -6.836], [-8.014, -8.028, -6.83], [-4.809, -8.006, -6.822], [-1.586, -1.6, -6.769], [-4.802, -1.607, -6.723], [-1.6, -3.219, -5.672], [-4.807, -9.602, -5.664], [-4.806, -3.225, -5.653], [-8.012, -9.602, -5.649], [-8.007, -6.408, -5.705], [-4.804, -6.404, -5.692], [-6.409, -6.409, -4.55], [-6.411, -3.216, -4.529], [-3.201, -6.405, -4.55], [-3.202, -3.214, -4.53], [-6.408, -9.608, -4.526], [-3.207, -9.604, -4.526], [-6.409, -4.807, -3.399], [-6.409, -1.602, -3.399], [-3.205, -4.807, -3.399], [-3.205, -1.602, -3.399], [-6.409, -8.012, -3.399], [-3.205, -8.012, -3.399], [-4.807, -8.012, -2.266], [-4.807, -4.807, -2.266], [-8.012, -8.012, -2.266], [-1.602, -4.807, -2.266], [-1.602, -1.602, -2.266], [-4.807, -1.602, -2.266], [-4.807, -6.409, -1.133], [-4.807, -3.205, -1.133], [-8.012, -6.409, -1.133], [-1.602, -3.205, -1.133], [-1.602, 0.0, -1.133], [-4.807, 0.0, -1.133], [0.0, 0.0, 0.0], [-3.205, -6.409, 0.0], [-3.205, 0.0, 0.0], [-6.409, -6.409, 0.0], [-6.409, -3.205, 0.0], [-3.205, -3.205, 0.0], [-3.205, -8.012, 1.133], [-3.205, -4.807, 1.133], [-6.409, -8.012, 1.133], [-6.409, -4.807, 1.133], [-6.409, -1.602, 1.133], [-3.205, -1.602, 1.133], [-4.807, -1.602, 2.266], [-8.012, -8.012, 2.266], [-1.602, -1.602, 2.266], [-4.807, -8.012, 2.266], [-4.807, -4.807, 2.266], [-1.602, -4.807, 2.266], [-8.012, -9.614, 3.399], [-8.012, -6.409, 3.399], [-4.807, -9.614, 3.399], [-4.807, -6.409, 3.399], [-4.807, -3.205, 3.399], [-1.602, -3.205, 3.399], [-3.205, -3.201, 4.536], [-3.205, 0.0, 4.534], [-6.409, -3.206, 4.537], [-0.001, 0.001, 4.532], [-3.204, -6.406, 4.537], [-6.41, -6.412, 4.536], [-3.207, -1.597, 5.67], [-6.411, -8.016, 5.67], [-6.411, -1.599, 5.666], [-3.206, -8.013, 5.666], [-3.208, -4.8, 5.67], [-6.413, -4.811, 5.67], [-4.813, -1.595, 6.803], [-1.606, -4.805, 6.808], [-8.015, -8.015, 6.805], [-4.811, -4.806, 6.806], [-4.805, -8.017, 6.803], [-1.602, -1.598, 6.803], [-4.82, -3.192, 7.931], [-1.599, -3.195, 7.936], [-8.023, -6.416, 7.933], [-4.804, -6.417, 7.932], [-1.6, -0.001, 7.945], [-4.814, 0.002, 7.952], [-6.415, -6.397, 9.042], [-3.214, -3.212, 9.041], [-3.201, -0.0, 9.075], [-6.41, -3.171, 9.09], [-3.21, -6.439, 9.087], [-0.008, -0.001, 9.103], [-6.41, -7.981, 10.18], [-6.41, -4.795, 10.169], [-3.216, -4.814, 10.164], [-3.2, -1.631, 10.186], [-3.222, -8.043, 10.274], [-6.411, -1.57, 10.281], [-8.022, -4.798, 11.274], [-4.81, -4.806, 11.3], [-7.977, -8.026, 11.365], [-4.866, -7.992, 11.393], [-1.646, -1.614, 11.393], [-4.756, -1.596, 11.383], [-8.006, -6.387, 12.378], [-1.623, -3.256, 12.474], [-4.756, -3.232, 12.434], [-5.261, -9.606, 12.471], [-4.863, -6.352, 12.498], [-4.356, -0.0, 12.502], [-3.094, -6.089, 13.898], [-6.344, -3.504, 13.91], [-3.226, -3.561, 13.98], [-6.577, -5.998, 13.948], [-4.971, -9.607, 14.652], [-3.237, -8.157, 14.815], [-4.617, 0.004, 14.804], [-6.355, -1.526, 14.915], [-4.809, -5.047, 15.103], [-3.118, -1.688, 15.37], [-7.95, -4.537, 15.305], [-6.442, -7.77, 15.402], [-4.427, -7.047, 16.488], [-5.877, -3.51, 16.511], [-0.307, -0.185, 16.744], [-3.807, -3.088, 17.623], [-7.766, -9.478, 17.502], [-2.566, -6.364, 17.704], [-1.563, -4.275, 17.703], [-2.561, -1.133, 17.791], [-6.771, -7.408, 17.801], [-6.839, -2.132, 18.143], [-4.73, -8.602, 18.257], [-5.725, -5.343, 18.096], [-3.585, -4.788, 19.266], [-4.649, -1.57, 19.259], [-8.846, -8.067, 19.323], [-1.426, -4.246, 20.183], [-2.492, -1.031, 20.227], [-6.768, -7.48, 20.288], [-5.709, -5.4, 20.547], [-6.747, -2.2, 20.602], [-4.601, -8.58, 20.576], [-4.636, -3.334, 20.897], [-5.636, -0.154, 20.936], [-3.509, -6.51, 20.866], [-7.794, -5.972, 21.872], [-2.521, -2.702, 21.849], [-6.674, -9.267, 21.957], [-5.652, -5.49, 23.011], [-6.776, -2.216, 23.046], [-4.466, -8.571, 22.915], [-3.448, -6.466, 23.333], [-4.483, -3.471, 23.335], [-5.591, -0.159, 23.385], [-2.271, -4.411, 23.445], [-3.524, -1.36, 23.644], [-7.679, -7.707, 23.518]]}}], "notes_on_the_results": {"notes": ["in cells 1 and 2 the two interfaces together are rich in the semiconductor's anions, as the search could choose among a face's endings and add atoms; a real contact with fewer to draw on could have another barrier", "the search could add or remove atoms at the chemical potentials given, as if from a reservoir, and the interface energy includes what that gained; had the two crystals been their only source, with pure elements left over, the same cells would give 1.41 J/m², or less if those elements reacted in turn"]}, "run_times": ["structure search with the learned potential PET-MAD, 2 runs (181 to 190 atoms): 1,194 to 1,299 s each on 16 vCPUs (AMD EPYC).", "r²SCAN relaxation in our DFT code, 2 runs (181 to 190 atoms): 182 to 290 s each on 16 vCPUs (Intel Xeon).", "r²SCAN single point in our DFT code (181 atoms): 2,558 s on 16 vCPUs (Intel Xeon).", "r²SCAN single point in our DFT code (190 atoms): 210 s on 16 vCPUs (AMD EPYC)."]}